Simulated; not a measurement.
{"formula": "Na2MgRhF8", "space_group": "Cmmm", "property": "refractive index and optical absorption", "method": {"name": "r²SCAN by independent particles, moved to HSE06's gap, without excitons, local fields, phonons or spin–orbit coupling", "program": "dft", "known_error": "We have no test on magnets, and in our tests on 54 other crystals with direct gaps over 1.2 eV, it missed the refractive index measured below the gap by 3% on average."}, "notes": ["The onsets share the error of HSE06's gap. In our one test on a magnet of a 4d or 5d metal HSE06's gap was about 2 eV wider than the measured one, and in 44 magnetic insulators of 3d metals it missed by 0.7 eV on average.", "Coordinates of k are in the reciprocal axes of the conventional cell.", "The remaining notes are on the crystal's structure and ground state.", "r²SCAN can choose the wrong magnetic order, or give one to a crystal that really has none."], "caution": "Some of these results are doubtful; see the notes after them.", "structure": {"cell": {"a": 6.842, "b": 7.171, "c": 6.386}, "sites": [["Na", "4k", 0, 0, 0.2371], ["Mg", "2b", 0.5, 0, 0], ["Rh", "2c", 0.5, 0, 0.5], ["F", "4g", 0.2269, 0, 0], ["F", "4h", 0.2238, 0, 0.5], ["F", "8n", 0, 0.3237, 0.2698]], "relaxed_in": "r²SCAN", "starting_structure": "a calculated one from the Alexandria database"}, "values": {"refractive_index_at_long_wavelengths": 1.53, "electronic_permittivity": 2.36, "refractive_index_at_589_nm": 1.57, "refractive_index_at_589_nm_by_polarisation": {"along a": 1.59, "along b": 1.51, "along c": 1.59}, "birefringence_at_long_wavelengths": 0.069, "birefringence_at_589_nm": 0.08, "abbe_number": null, "onset_of_direct_absorption_at_1_per_μm_eV": 2.72, "onset_above_band_gap_eV": 0.46, "onset_of_direct_absorption_at_10_per_μm_eV": 5.07, "direct_absorption_at_589_nm_per_μm": 0, "efficiency_of_an_ideal_solar_cell_0.5_μm_thick_by_direct_absorption_percent": 3.3}, "ground_state": {"method": "r²SCAN", "program": "dft", "energy_above_hull_meV_per_atom": 72, "magnetic_order": "ferromagnetic", "kind_of_order_is_decided_in_this_method": false}, "notes_on_the_results": {"notes": ["Every transition is moved up by 1.85 eV, which makes the least direct gap 2.28 eV, as in HSE06. That is also its band gap, to within 0.02 eV.", "The transition across r²SCAN's least direct gap, at the zone-boundary point k = (0, 0, 0.5), is forbidden or nearly so: its Kane energy 2|p|²/m is under 0.01 eV. No transition at that point up to 3.0 eV higher has a mean Kane energy of 1 eV.", "Direct absorption that is under 1 per μm, but can still matter in a thick piece, begins at the least direct gap of 2.28 eV.", "Some polarisation reaches 1 per μm at 2.71 eV, but from 2.86 to 3.29 eV none does, and only at 3.34 eV do they all. By axis, it is first reached at 2.72 eV along a, 2.71 eV along b and 3.30 eV along c. In between, the strongest absorption falls back to 0.00 per μm, at 3.02 eV.", "Up to 9 eV, the mean ε₂, smoothed by 0.1 eV, has peaks of 0.12 at 2.8 eV, 0.48 at 3.5 eV, 2.4 at 5.2 eV and 2.4 at 8.0 eV.", "The mean index rises by 0.0335 from 656 to 486 nm, for an Abbe number of 16.9, which doesn't count, since the crystal absorbs at or near those wavelengths.", "Sunlight (AM1.5G) offers 9.5 mA/cm² above the band gap of 2.26 eV, of which a film 500 nm thick on a mirror, with no reflection at its front, absorbs 1.8. With only the radiative loss of a perfect absorber with that gap, a film's efficiency would be 3.3%. That is as uncertain as the absorption near the edge.", "The shift exceeds the gap that it corrects, so the strength of the absorption near the edge is uncertain. Where that absorption is strong, the index is uncertain too, even at long wavelengths. In a magnet one shift for all transitions is crude, and those within an ion's own shell, which colour many such crystals, are missing.", "A weaker band lies below the main absorption, and the onset at 1 per μm may be either's.", "The remaining notes are on the crystal's structure and ground state.", "The magnetic order is undecided, since the lowest states are too close to rank with confidence.", "The gap depends on the order: in r²SCAN and on the same k-points, another state, with opposed spins and no net moment, has a gap that is 0.09 eV wider.", "Without a U, the gap in r²SCAN of a compound with moments on an open d shell can be several times too narrow.", "The ground state leaves out spin–orbit coupling, which is strong on Rh, and can change or remove the moments, and with them the order and any gap."]}, "run_times": {"this_property": ["HSE06 single point with band energies (12 atoms, 54 k-points, bands at 4 k-points, spin-polarised): 25 s on 16 vCPUs (Intel Xeon).", "r²SCAN single point with independent-particle optics (12 atoms, 256 k-points, 91 bands, k·p interpolation between the k-points, spin-polarised): 63 s on 4 vCPUs (Intel Xeon).", "r²SCAN single point with independent-particle optics (12 atoms, 256 k-points, 1 k-point for the optics, 20 empty bands, spin-polarised): 52 s on 4 vCPUs (Intel Xeon).", "Together these used 14 vCPU-minutes."]}}